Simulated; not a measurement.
{"formula": "MnCoSi", "space_group": "Pnma", "property": "relaxed structure and formation energy", "method": {"name": "r²SCAN", "program": "dft", "known_error": "On magnetic metals in our tests, it missed measured formation enthalpies by 0.08 eV per atom and volumes by 2% on average."}, "notes": ["A learned potential took the relaxation's first steps, and DFT finished it. No distortion of lower symmetry was looked for, except any that an order of spins or orbitals brings, so the crystal may be unstable against one.", "The hull is built from a list of measured and predicted phases of these elements, in the same method. Most of those were relaxed by a learned potential and then loosely by DFT, which in a few left the potential's cell as it was.", "In our tests the cohesive energies of 22 transition metals missed by 0.4 eV per atom on average, and a compound carries its elements' errors in proportion.", "The states at the Fermi level are averaged over about 0.1 eV.", "The formation energy is relative to antiferromagnetic δ-Mn (lower in r²SCAN than its usual form), ferromagnetic fcc Co (lower in r²SCAN than its usual form) and diamond Si.", "r²SCAN puts the magnetic metals Cr, Fe and Co too low in energy beside many of their compounds, so one that has been made can seem unstable, most of all where that element is among its competing phases. In our tests, the formation energies of CoSb, Co₂P, Zr₂Co, HfCo₂, FeGe, FeSi and Cr₃Si lay about 0.1 to 0.2 eV per atom above measured ones, but those of Pt's alloys with Cr or Fe (CrPt₃, FePt, FePt₃ and Fe₃Pt) lay about as far below.", "r²SCAN can give a metal moments that are too large, or that the real one lacks, and can choose the wrong order.", "r²SCAN's large moments on Mn made several metals' volumes over 5% too large in our tests."], "values": {"formation_energy_eV_per_atom": -0.463, "energy_above_hull_meV_per_atom": 0, "cohesive_energy_eV_per_atom": 4.67, "band_gap_eV": 0.0, "states_at_fermi_level_per_eV_per_atom": 0.22, "unenhanced_sommerfeld_coefficient_mJ_per_K2_per_mol_of_atoms": 0.51, "density_g_per_cm3": 6.55, "volume_Å3_per_atom": 11.99, "magnetic_order": "ferromagnetic", "kind_of_order_is_decided_in_this_method": true, "net_moment_μB_per_formula_unit": 3.95, "dimensions_of_bonding": 3, "is_polar": false, "nearest_neighbours_Å": {"Co–Si": 2.24, "Mn–Si": 2.54}, "neighbours": {"Mn": "5 Si (2 at 2.54, 2 at 2.55 and 1 at 2.56 Å), 6 Co (2 at 2.64, 2 at 2.73 and 2 at 2.76 Å) and 2 Mn at 3.01 Å", "Co": "4 Si (2 at 2.24 and 2 at 2.26 Å), 6 Mn (2 at 2.64, 2 at 2.73 and 2 at 2.76 Å) and 2 Co at 2.74 Å [distorted cuboctahedron]", "Si": "4 Co (2 at 2.24 and 2 at 2.26 Å) and 5 Mn (2 at 2.54, 2 at 2.55 and 1 at 2.56 Å)"}, "shortest_distances_of_other_pairs_Å": {"Si–Si": 3.36}, "lowest_mixture_of_other_formulas": [{"formula": "Co2MnSi", "space_group": "Fm-3m", "share_of_atoms": 0.5, "formation_energy_eV_per_atom": -0.49, "structure_is_from": "the Materials Project"}, {"formula": "Mn5Si3", "space_group": "P6_3/mcm", "share_of_atoms": 0.333, "formation_energy_eV_per_atom": -0.378, "structure_is_from": "the Materials Project"}, {"formula": "CoSi", "space_group": "P2_13", "share_of_atoms": 0.167, "formation_energy_eV_per_atom": -0.479, "structure_is_from": "the Materials Project"}], "energy_above_that_mixture_meV_per_atom": -11}, "measured": ["Measured at an unlisted temperature: a = 5.819 Å, b = 3.691 Å and c = 6.853 Å (Niziol et al., physica status solidi (a), 1978; COD 1009071). The relaxed volume is 2.2% smaller. In the measured cell, the relaxed fractional coordinates put every atom within 0.16 Å of its measured place.", "The measured magnetic order is antiferromagnetic, in an incommensurate cycloid along the 6.85 Å axis, at 160 K, by neutron diffraction, on a powder (Ding et al., arXiv:2201.09675, 2022).", "The measured ordered moment of its Co atoms is 0.4 μB, at 4.2 K, by neutron diffraction (quoted by Zhang et al., Physical Review B, 2023).", "The measured ordered moment of its Mn atoms is 2.6 μB, at 4.2 K, by neutron diffraction (quoted by Zhang et al., Physical Review B, 2023).", "Another published value of the ordered moment of its Mn atoms is about 2.2 μB, in the non-collinear state (quoted by Barcza et al., arXiv:1003.1206, 2010).", "A real order can be non-collinear, or repeat over a longer distance than any of the few arrangements that are calculated.", "An ordered moment that is measured by neutrons includes the orbital part, and in an antiferromagnet is lowered by zero-point fluctuations of the spins, while a calculated one is the spin within a sphere.", "Measured: volume 12.34 Å³/atom (diffraction)."], "structure": {"cell": {"a": 5.766, "b": 3.698, "c": 6.749}, "sites": [["Mn", "4c", 0.017, 0.25, 0.187], ["Co", "4c", 0.1612, 0.25, 0.5583], ["Si", "4c", 0.2755, 0.25, 0.8783]], "relaxed_in": "r²SCAN", "before_relaxation": {"source": "a measured one from the Crystallography Open Database", "space_group": "Pnma", "cell": {"a": 5.819, "b": 3.691, "c": 6.853}, "sites": [["Mn", "4c", 0.0068, 0.25, 0.1806], ["Co", "4c", 0.1372, 0.25, 0.5526], ["Si", "4c", 0.2493, 0.25, 0.8819]]}}, "notes_on_the_results": {"notes": ["Learned potentials relaxed some other structures of this formula and put them higher, and DFT didn't calculate them. The nearest are in space groups P6_3/mmc and F-43m, and are estimated to lie about 95 and 315 meV per atom higher.", "The relaxed crystal is itself among the listed phases, one from the Materials Project, and the Materials Project or the COD lists a sample in its space group.", "Its electrons could fill whole bands, but these overlap the next by at least 1.26 eV."]}, "run_times": {"relaxation_and_ground_state": ["r²SCAN single point (12 atoms, 72 k-points, spin-polarised): 38 s on 4 vCPUs (Intel Xeon).", "r²SCAN single point, 18 runs (spin-polarised): from 26 s (12 atoms, 320 k-points, light settings) to 2.3 min (12 atoms, 600 k-points) on 16 vCPUs, summing to 19 min.", "r²SCAN relaxation, 3 runs (spin-polarised): from 2.7 min (12 atoms, 280 k-points, 7 steps) to 5.7 min (12 atoms, 280 k-points, 9 steps) on 16 vCPUs (AMD EPYC), summing to 13 min.", "r²SCAN single point with band energies, 2 runs (12 atoms, 600 k-points, spin-polarised): 69 s (bands at 8 k-points) and 1.9 min (bands at 256 k-points) on 16 vCPUs.", "Together these used 9.5 vCPU-hours."]}}